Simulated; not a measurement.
{"series": "recombinative desorption, as the reaction changes (crystal: Ge; face: (001)-2×1; cover of the other sites: H; site: two neighbouring top atoms that aren't dimerised, of which only the first reacts; strain: strained by −1.5% in its plane)", "what_changes": "the reaction", "about": "These values are gathered from the members' own records, and the series may have further members that aren't given here. A pair of members is compared in the methods that have both. The methods disagree on it if two put it in opposite orders, each by more than any stated margin, and it's otherwise too close to tell if one is within that margin. Signs are counted likewise. A percentage is null where the mean size is within the margin. Agreement between methods doesn't show that they're right.", "quantities": [{"quantity": "the barrier from the lowest earlier minimum on the surface to the saddle, in eV", "methods_and_checks": ["Plane-wave PAW DFT on slabs in the DFT code, with no zero-point terms. A learned potential proposed the structures, r²SCAN+rVV10 converged them, and any other method is a single point on those. This sort of step missed our check against measurements. Against 6 measured barriers to the desorption of H₂ from Si, Ge and diamond, and of HCl and HBr from Ge, with zero-point terms added and the lowest of our mechanisms for each, r²SCAN+rVV10 was off by 0.33 eV on average (15% of their mean size), and too high in 4. On the same structures the error was 0.34 eV (15%) in HSE06-D3(BJ), 0.43 eV (19%) in rev-vdW-DF2, 0.49 eV (21%) in RPBE. Of 8 differences over 0.3 eV between those cases, r²SCAN+rVV10 had the right sign in 8, and was off by 0.63 eV (39%) on average. Most of the references rest on desorption peaks with an assumed prefactor, and are uncertain by about 15%. The largest misses, on diamond, are each for one mechanism. RPBE has no dispersion term, so can put a state that dispersion binds, as it does a large adsorbed molecule, far too high. The methods' agreement is therefore also counted without it. A value “on a cluster” is a hybrid's on the slab, corrected to the named method on a cluster that is cut from it, and so isn't independent of that hybrid's."], "members": [{"member": "Cl* + H* → HCl(g), with both atoms from the first of two neighbouring top atoms that aren't dimerised (GeH–Cl and GeH–H)", "r²SCAN+rVV10": 1.89, "CCSD(T) on a cluster": 2.15, "HSE06-D3(BJ)": 1.98, "rev-vdW-DF2": 1.63, "RPBE": 1.59, "ωB97M-V": 2.19}, {"member": "H* + H* → H₂(g), with both atoms from the first of two neighbouring top atoms that aren't dimerised (GeH–H and GeH–H)", "note": "Its own record lists a doubt.", "r²SCAN+rVV10": 1.66, "CCSD(T) on a cluster": 1.83, "HSE06-D3(BJ)": 1.73, "rev-vdW-DF2": 1.49, "RPBE": 1.55, "ωB97M-V": 1.83}], "agreement": {"margin": 0.03, "all methods but CCSD(T) on a cluster and RPBE": {"on_each_member's_sign": {"agree": 2, "disagree": 0}, "on_each_pair's_order": {"agree": 1, "disagree": 0}}, "all methods": {"on_each_member's_sign": {"agree": 2, "disagree": 0}, "on_each_pair's_order": {"agree": 1, "disagree": 0}}, "HSE06-D3(BJ) against r²SCAN+rVV10": {"on_each_member's_sign": {"agree": 2, "disagree": 0}, "on_each_pair's_order": {"agree": 1, "disagree": 0}, "mean_difference": 0.08, "mean_absolute_difference_as_percent_of_the_mean_size": 4.5, "mean_absolute_difference_in_changes_between_members_as_percent_of_their_mean_size": 8.7}, "rev-vdW-DF2 against r²SCAN+rVV10": {"on_each_member's_sign": {"agree": 2, "disagree": 0}, "on_each_pair's_order": {"agree": 1, "disagree": 0}, "mean_difference": -0.215, "mean_absolute_difference_as_percent_of_the_mean_size": 12.1, "mean_absolute_difference_in_changes_between_members_as_percent_of_their_mean_size": 39.1}, "ωB97M-V against r²SCAN+rVV10": {"on_each_member's_sign": {"agree": 2, "disagree": 0}, "on_each_pair's_order": {"agree": 1, "disagree": 0}, "mean_difference": 0.235, "mean_absolute_difference_as_percent_of_the_mean_size": 13.2, "mean_absolute_difference_in_changes_between_members_as_percent_of_their_mean_size": 56.5}, "CCSD(T) on a cluster against r²SCAN+rVV10": {"on_each_member's_sign": {"agree": 2, "disagree": 0}, "on_each_pair's_order": {"agree": 1, "disagree": 0}, "mean_difference": 0.215, "mean_absolute_difference_as_percent_of_the_mean_size": 12.1, "mean_absolute_difference_in_changes_between_members_as_percent_of_their_mean_size": 39.1}, "RPBE against r²SCAN+rVV10": {"on_each_member's_sign": {"agree": 2, "disagree": 0}, "on_each_pair's_order": {"agree": 1, "disagree": 0}, "mean_difference": -0.205, "mean_absolute_difference_as_percent_of_the_mean_size": 11.5, "mean_absolute_difference_in_changes_between_members_as_percent_of_their_mean_size": 82.6}}}, {"quantity": "the largest rise on the whole way from the reactants to the products, any desorption included, in eV", "methods_and_checks": ["Plane-wave PAW DFT on slabs in the DFT code, with no zero-point terms. A learned potential proposed the structures, r²SCAN+rVV10 converged them, and any other method is a single point on those. This sort of step missed our check against measurements. Against 6 measured barriers to the desorption of H₂ from Si, Ge and diamond, and of HCl and HBr from Ge, with zero-point terms added and the lowest of our mechanisms for each, r²SCAN+rVV10 was off by 0.33 eV on average (15% of their mean size), and too high in 4. On the same structures the error was 0.34 eV (15%) in HSE06-D3(BJ), 0.43 eV (19%) in rev-vdW-DF2, 0.49 eV (21%) in RPBE. Of 8 differences over 0.3 eV between those cases, r²SCAN+rVV10 had the right sign in 8, and was off by 0.63 eV (39%) on average. Most of the references rest on desorption peaks with an assumed prefactor, and are uncertain by about 15%. The largest misses, on diamond, are each for one mechanism. RPBE has no dispersion term, so can put a state that dispersion binds, as it does a large adsorbed molecule, far too high. The methods' agreement is therefore also counted without it. A value “on a cluster” is a hybrid's on the slab, corrected to the named method on a cluster that is cut from it, and so isn't independent of that hybrid's."], "members": [{"member": "Cl* + H* → HCl(g), with both atoms from the first of two neighbouring top atoms that aren't dimerised (GeH–Cl and GeH–H)", "r²SCAN+rVV10": 1.89, "CCSD(T) on a cluster": 2.15, "HSE06-D3(BJ)": 1.98, "rev-vdW-DF2": 1.63, "RPBE": 1.59, "ωB97M-V": 2.19}, {"member": "H* + H* → H₂(g), with both atoms from the first of two neighbouring top atoms that aren't dimerised (GeH–H and GeH–H)", "note": "Its own record lists a doubt.", "r²SCAN+rVV10": 1.66, "CCSD(T) on a cluster": 1.83, "HSE06-D3(BJ)": 1.73, "rev-vdW-DF2": 1.49, "RPBE": 1.55, "ωB97M-V": 1.83}], "agreement": {"margin": 0.03, "all methods but CCSD(T) on a cluster and RPBE": {"on_each_member's_sign": {"agree": 2, "disagree": 0}, "on_each_pair's_order": {"agree": 1, "disagree": 0}}, "all methods": {"on_each_member's_sign": {"agree": 2, "disagree": 0}, "on_each_pair's_order": {"agree": 1, "disagree": 0}}, "HSE06-D3(BJ) against r²SCAN+rVV10": {"on_each_member's_sign": {"agree": 2, "disagree": 0}, "on_each_pair's_order": {"agree": 1, "disagree": 0}, "mean_difference": 0.08, "mean_absolute_difference_as_percent_of_the_mean_size": 4.5, "mean_absolute_difference_in_changes_between_members_as_percent_of_their_mean_size": 8.7}, "rev-vdW-DF2 against r²SCAN+rVV10": {"on_each_member's_sign": {"agree": 2, "disagree": 0}, "on_each_pair's_order": {"agree": 1, "disagree": 0}, "mean_difference": -0.215, "mean_absolute_difference_as_percent_of_the_mean_size": 12.1, "mean_absolute_difference_in_changes_between_members_as_percent_of_their_mean_size": 39.1}, "ωB97M-V against r²SCAN+rVV10": {"on_each_member's_sign": {"agree": 2, "disagree": 0}, "on_each_pair's_order": {"agree": 1, "disagree": 0}, "mean_difference": 0.235, "mean_absolute_difference_as_percent_of_the_mean_size": 13.2, "mean_absolute_difference_in_changes_between_members_as_percent_of_their_mean_size": 56.5}, "CCSD(T) on a cluster against r²SCAN+rVV10": {"on_each_member's_sign": {"agree": 2, "disagree": 0}, "on_each_pair's_order": {"agree": 1, "disagree": 0}, "mean_difference": 0.215, "mean_absolute_difference_as_percent_of_the_mean_size": 12.1, "mean_absolute_difference_in_changes_between_members_as_percent_of_their_mean_size": 39.1}, "RPBE against r²SCAN+rVV10": {"on_each_member's_sign": {"agree": 2, "disagree": 0}, "on_each_pair's_order": {"agree": 1, "disagree": 0}, "mean_difference": -0.205, "mean_absolute_difference_as_percent_of_the_mean_size": 11.5, "mean_absolute_difference_in_changes_between_members_as_percent_of_their_mean_size": 82.6}}}, {"quantity": "the reaction energy, in eV", "methods_and_checks": ["Plane-wave PAW DFT on slabs in the DFT code, with no zero-point terms. A learned potential proposed the structures, r²SCAN+rVV10 converged them, and any other method is a single point on those. This sort of step missed our check against measurements. Against 6 measured barriers to the desorption of H₂ from Si, Ge and diamond, and of HCl and HBr from Ge, with zero-point terms added and the lowest of our mechanisms for each, r²SCAN+rVV10 was off by 0.33 eV on average (15% of their mean size), and too high in 4. On the same structures the error was 0.34 eV (15%) in HSE06-D3(BJ), 0.43 eV (19%) in rev-vdW-DF2, 0.49 eV (21%) in RPBE. Of 8 differences over 0.3 eV between those cases, r²SCAN+rVV10 had the right sign in 8, and was off by 0.63 eV (39%) on average. Most of the references rest on desorption peaks with an assumed prefactor, and are uncertain by about 15%. The largest misses, on diamond, are each for one mechanism. RPBE has no dispersion term, so can put a state that dispersion binds, as it does a large adsorbed molecule, far too high. The methods' agreement is therefore also counted without it. A value “on a cluster” is a hybrid's on the slab, corrected to the named method on a cluster that is cut from it, and so isn't independent of that hybrid's."], "members": [{"member": "Cl* + H* → HCl(g), with both atoms from the first of two neighbouring top atoms that aren't dimerised (GeH–Cl and GeH–H)", "r²SCAN+rVV10": 1.46, "CCSD(T) on a cluster": 1.59, "HSE06-D3(BJ)": 1.48, "rev-vdW-DF2": 1.15, "RPBE": 0.8, "ωB97M-V": 1.59}, {"member": "H* + H* → H₂(g), with both atoms from the first of two neighbouring top atoms that aren't dimerised (GeH–H and GeH–H)", "note": "Its own record lists a doubt.", "r²SCAN+rVV10": 0.88, "CCSD(T) on a cluster": 1.12, "HSE06-D3(BJ)": 0.92, "rev-vdW-DF2": 0.54, "RPBE": 0.4, "ωB97M-V": 1.09}], "agreement": {"margin": 0.03, "all methods but CCSD(T) on a cluster and RPBE": {"on_each_member's_sign": {"agree": 2, "disagree": 0}, "on_each_pair's_order": {"agree": 1, "disagree": 0}}, "all methods": {"on_each_member's_sign": {"agree": 2, "disagree": 0}, "on_each_pair's_order": {"agree": 1, "disagree": 0}}, "HSE06-D3(BJ) against r²SCAN+rVV10": {"on_each_member's_sign": {"agree": 2, "disagree": 0}, "on_each_pair's_order": {"agree": 1, "disagree": 0}, "mean_difference": 0.03, "mean_absolute_difference_as_percent_of_the_mean_size": 2.6, "mean_absolute_difference_in_changes_between_members_as_percent_of_their_mean_size": 3.4}, "rev-vdW-DF2 against r²SCAN+rVV10": {"on_each_member's_sign": {"agree": 2, "disagree": 0}, "on_each_pair's_order": {"agree": 1, "disagree": 0}, "mean_difference": -0.325, "mean_absolute_difference_as_percent_of_the_mean_size": 27.8, "mean_absolute_difference_in_changes_between_members_as_percent_of_their_mean_size": 5.2}, "ωB97M-V against r²SCAN+rVV10": {"on_each_member's_sign": {"agree": 2, "disagree": 0}, "on_each_pair's_order": {"agree": 1, "disagree": 0}, "mean_difference": 0.17, "mean_absolute_difference_as_percent_of_the_mean_size": 14.5, "mean_absolute_difference_in_changes_between_members_as_percent_of_their_mean_size": 13.8}, "CCSD(T) on a cluster against r²SCAN+rVV10": {"on_each_member's_sign": {"agree": 2, "disagree": 0}, "on_each_pair's_order": {"agree": 1, "disagree": 0}, "mean_difference": 0.185, "mean_absolute_difference_as_percent_of_the_mean_size": 15.8, "mean_absolute_difference_in_changes_between_members_as_percent_of_their_mean_size": 19.0}, "RPBE against r²SCAN+rVV10": {"on_each_member's_sign": {"agree": 2, "disagree": 0}, "on_each_pair's_order": {"agree": 1, "disagree": 0}, "mean_difference": -0.57, "mean_absolute_difference_as_percent_of_the_mean_size": 48.7, "mean_absolute_difference_in_changes_between_members_as_percent_of_their_mean_size": 31.0}}}]}